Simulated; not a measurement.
{"formula": "RaZr(AsO4)2", "space_group": "C2/m", "property": "relaxed structure and formation energy", "method": {"name": "r²SCAN", "program": "dft", "known_error": "On oxides and halides in our tests, it missed measured formation enthalpies by 0.07 eV per atom and volumes by 1% on average."}, "notes": ["A learned potential took the relaxation's first steps, and DFT finished it. No distortion of lower symmetry was looked for, except any that an order of spins or orbitals brings, so the crystal may be unstable against one.", "The values with spin–orbit coupling rest on a further run, with no atom moved. All the others leave it out.", "The hull is built from a list of measured and predicted phases of these elements, in the same method. Most of those were relaxed by a learned potential and then loosely by DFT, which in a few left the potential's cell as it was.", "In our tests the cohesive energies of 22 transition metals missed by 0.4 eV per atom on average, and a compound carries its elements' errors in proportion.", "A label such as O1 counts that element's sites, in the structure's order.", "The formation energy is relative to bcc Ra, ω-Zr (lower in r²SCAN than its usual form), black As (not its usual form) and O₂ molecules.", "Our list of phases has no other structure of this formula, so none was compared.", "Nearly all the compounds of Ra from which the hull is built are copies of like elements' compounds, so a missing competing phase is likelier than usual.", "Radium has no stable isotope, so this crystal is radioactive.", "The gap in r²SCAN is typically 20 to 30% too narrow, by our tests."], "values": {"formation_energy_eV_per_atom": -2.381, "energy_above_hull_meV_per_atom": 0, "cohesive_energy_eV_per_atom": 5.35, "band_gap_eV": 4.6, "gap_is_direct": false, "least_direct_gap_eV": 4.62, "density_g_per_cm3": 4.95, "volume_Å3_per_atom": 16.62, "magnetic_order": "none", "formation_energy_with_spin_orbit_eV_per_atom": -2.379, "band_gap_with_spin_orbit_eV": 4.6, "least_direct_gap_with_spin_orbit_eV": 4.62, "dimensions_of_bonding": 3, "is_polar": false, "nearest_neighbours_Å": {"As–O": 1.66, "Zr–O": 2.04, "Ra–O": 2.88}, "neighbours": {"Ra": "10 O (2 at 2.88, 4 at 2.92 and 4 at 3.32 Å)", "Zr": "6 O (2 at 2.04 and 4 at 2.11 Å) [ZrO₆ octahedron, angles 85 to 95°]", "As": "4 O (1 at 1.66, 1 at 1.68 and 2 at 1.70 Å) [AsO₄ tetrahedron, angles 107 to 116°]", "O1": "1 As at 1.68 Å and 1 Zr at 2.04 Å (As–O–Zr 147°)", "O2": "1 As at 1.66 Å and 3 Ra (1 at 2.88 and 2 at 3.32 Å)", "O3": "1 As at 1.70 Å, 1 Zr at 2.11 Å (As–O–Zr 136°) and 1 Ra at 2.92 Å"}, "lowest_mixture_of_other_formulas": [{"formula": "Zr2O(AsO4)2", "space_group": "C2/m", "share_of_atoms": 0.542, "formation_energy_eV_per_atom": -2.461, "structure_is_by_analogy": true}, {"formula": "Ra2As2O7", "space_group": "P-1", "share_of_atoms": 0.458, "formation_energy_eV_per_atom": -2.226, "structure_is_by_analogy": true}], "energy_above_that_mixture_meV_per_atom": -27}, "structure": {"cell": {"a": 8.748, "b": 5.59, "c": 8.175, "beta": 93.78}, "sites": [["Ra", "2a", 0, 0, 0], ["Zr", "2c", 0, 0, 0.5], ["As", "4i", 0.3681, 0, 0.7136], ["O", "4i", 0.2295, 0, 0.5615], ["O", "4i", 0.3112, 0, 0.9033], ["O", "8j", 0.0223, 0.2536, 0.3126]], "relaxed_in": "r²SCAN", "before_relaxation": {"source": "a guess, made by putting other elements into another crystal's structure, with its cell estimated from like compounds, by learned potentials and a fit to DFT's volumes", "space_group": "C2/m", "cell": {"a": 8.792, "b": 5.638, "c": 8.131, "beta": 92.76}, "sites": [["Ra", "2a", 0, 0, 0], ["Zr", "2c", 0, 0, 0.5], ["As", "4i", 0.3643, 0, 0.716], ["O", "4i", 0.2263, 0, 0.5658], ["O", "4i", 0.3069, 0, 0.9082], ["O", "8j", 0.0268, 0.2542, 0.3124]]}}, "notes_on_the_results": {"notes": ["Through its 10 O, Ra shares edges with 6 Ra, 2 Zr and 4 As, and corners with 2 As. Through its 6 O, Zr shares edges with 2 Ra, and corners with 6 As. Through its 4 O, As shares edges with 2 Ra, and corners with 1 Ra and 3 Zr.", "The relaxed crystal is itself among the listed phases, one built by analogy with a form of BaZrAs₂O₈.", "No moments survive from a start with parallel spins.", "The band gap is indirect, from the zone-boundary point k = (1, 0, 0) to the zone-boundary point k = (1, 0, −0.5). The least direct gap lies at the zone-boundary point k = (1, 0, 0). Here k is in the reciprocal axes of the conventional cell."]}, "run_times": {"relaxation_and_ground_state": ["The learned potential PET-MAD, first guess at the structure, which DFT may not use (12 atoms): 12 s on 4 vCPUs (Intel Xeon).", "r²SCAN single point, 3 runs (12 atoms): from 13 s (30 k-points) to 31 s (196 k-points) on 4 vCPUs (Intel Xeon), summing to 75 s.", "r²SCAN relaxation (12 atoms, 48 k-points, 9 steps): 2.0 min on 4 vCPUs (Intel Xeon).", "r²SCAN single point with band energies (12 atoms, 48 k-points, bands at 104 k-points): 11 s on 16 vCPUs (Intel Xeon).", "r²SCAN single point with band energies (12 atoms, 48 k-points, bands at 30 k-points): 19 s on 4 vCPUs (Intel Xeon).", "r²SCAN+SOC single point with band energies (12 atoms, 30 k-points, bands at 11 k-points): 25 s on 16 vCPUs (Intel Xeon).", "Together these used 25 vCPU-minutes."]}}